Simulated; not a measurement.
{"formula": "In2VO5", "space_group": "Cmcm", "property": "electric field gradients and quadrupole couplings", "method": {"name": "r²SCAN+U (U = 1 eV on V)", "program": "dft", "known_error": "In our tests on 74 crystals, none a known magnet or with a U, 83 quadrupole couplings lay typically 10% from the measured ones, but small ones can be far off, and in four salts with nearly degenerate d orbitals Fe's Mössbauer splittings were mostly 1.6 to 3 times too large."}, "notes": ["The gradients are for atoms at rest. Vzz is the tensor's principal value of largest size. A coupling is the size of eQVzz/h, for the isotope's tabulated quadrupole moment Q (Stone, IAEA, INDC(NDS)-0833, 2021). A site's number counts its element's sites in the structure's order.", "Spin–orbit coupling is left out, which can move the gradients at and beside In. In our tests it moved some heavy elements' by next to nothing, and Bi's in Bi₂Se₃ by over half.", "The gradients are those of the magnetic state, whose order, uneven filling of the orbitals or slight distortion can give a site a gradient or an asymmetry that the structure's symmetry forbids. Where it makes a site's atoms differ, the largest is given. An NQR line leaves out the hyperfine field of that order, which would split it.", "The remaining notes are on the crystal's structure and ground state.", "r²SCAN+U can choose the wrong magnetic order, or give one to a crystal that really has none.", "A U can give moments to a compound with one d electron that really has none, as it does the metal SrVO₃, and VO₂, whose ions really pair."], "caution": "Some of these results are doubtful; see the notes after them.", "structure": {"cell": {"a": 3.791, "b": 10.731, "c": 10.344}, "sites": [["In", "8f", 0, 0.1393, 0.0665], ["V", "4c", 0, 0.8334, 0.25], ["O", "4c", 0, 0.2854, 0.25], ["O", "8f", 0, 0.0492, 0.6211], ["O", "8f", 0, 0.2926, 0.5933]], "relaxed_in": "r²SCAN+U (U = 1 eV on V)", "starting_structure": "a calculated one from the Alexandria database"}, "values": {"sites": {"In": {"Vzz_1e21_V_per_m2": 10.3, "asymmetry": 0.99, "isotope": "115In", "quadrupole_coupling_size_MHz": 192, "highest_NQR_line_MHz": 29.3}, "V": {"Vzz_1e21_V_per_m2": 12.2, "asymmetry": 0.1, "isotope": "51V", "quadrupole_coupling_size_MHz": 15.4, "highest_NQR_line_MHz": 3.29}, "O1": {"Vzz_1e21_V_per_m2": 4.77, "asymmetry": 0.16, "isotope": "17O", "quadrupole_coupling_size_MHz": 2.95, "highest_NQR_line_MHz": 0.881}, "O2": {"Vzz_1e21_V_per_m2": 3.3, "asymmetry": 0.12, "isotope": "17O", "quadrupole_coupling_size_MHz": 2.04, "highest_NQR_line_MHz": 0.611}, "O3": {"Vzz_1e21_V_per_m2": 3.67, "asymmetry": 0.91, "isotope": "17O", "quadrupole_coupling_size_MHz": 2.27, "highest_NQR_line_MHz": 0.61}}}, "ground_state": {"method": "r²SCAN+U", "program": "dft", "energy_above_hull_meV_per_atom": 92, "magnetic_order": "antiferromagnetic"}, "notes_on_the_results": {"notes": ["By Löwdin's projections, In's p orbital along the axis of Vzz holds 0.37 electrons, and the two across it 0.39 each on average. These counts move charge from anions to cations, so they compare only between sites with like neighbours, and to about 0.03 electron. In our tests an imbalance of under 0.2 electron followed the gradient poorly.", "Where the asymmetry is near 1, Vzz's sign and axis say little.", "The remaining notes are on the crystal's structure and ground state.", "Another structure of this formula, one from the Materials Project in space group Pna2_1, lies 92 meV per atom below the crystal.", "The electrons with a U may settle in several states, and this is the lowest that a search found in this cell."]}, "run_times": {"this_property": ["r²SCAN+U single point with electric field gradients (32 atoms, 90 k-points, spin-polarised): 23 s on 16 vCPUs (AMD EPYC).", "r²SCAN+U single point (32 atoms, 90 k-points, spin-polarised): 28 s on 16 vCPUs (AMD EPYC).", "Together these used 14 vCPU-minutes."]}}